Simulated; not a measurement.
{"formula": "Ca3AuGa3Ge2", "space_group": "P-62m", "property": "orbital make-up of the electronic states", "method": {"name": "r²SCAN, with Löwdin's projections of the states", "program": "our DFT code", "known_error": "In our tests on 61 crystals, our DFT code and VASP agreed within 0.05 eV on a centre and 1 point on a share nine times in ten, but another choice of orbitals often changes a share by 10 to 60% of itself, and typically moves a centre by 0.1 eV, or by 0.3 for an early metal's d and 0.7 for a metal's p."}, "notes": ["Our DFT code projects the states on free atoms' orbitals, made orthogonal by Löwdin's method, and our own script averages over energy, so counts and shares are approximate.", "A shell's centre is the mean energy of the middle 80% of its filled states, over all its element's atoms, and its marks are the means around their 10% and 90% points. Its count includes its share of the bonds, so a formally empty shell has one too.", "Energies are from the Fermi level, and states are counted down to −12 eV, or −17 for Ga 4s, Ga 4p, Ge 4s and Ge 4p. A shell may have gaps between its marks, so its centre is a mean and needn't be a level. Weight in a distant band can pull a mark far out, and the centre too.", "Densities of states are of both spins, and are converged to about 5%, except beside narrow peaks and in dips. Those at the Fermi level are averaged over about 0.1 eV, so beside a steep edge they take in its tail.", "The rest of the states lies in shells that aren't named, such as most elements' outer s, or in no orbital, as between the atoms. Most metals' empty p shells aren't projected on, so their neighbours' counts and shares take in part of that weight.", "The empty d shell of Ca is projected on for the shares, and not for the counts.", "The d shell of Ca is wide enough to take in part of the neighbours' states, so its weight at the Fermi level can be too high.", "These states are calculated without spin–orbit coupling, which would split Au 5d."], "values": {"filled_shells": {"Au 5d": {"electrons_per_atom": 9.6, "centre_eV": -5.26, "lower_mark_eV": -6.3, "upper_mark_eV": -4.3}, "Ga 4s": {"electrons_per_atom": 1.3, "centre_eV": -6.41, "lower_mark_eV": -9.7, "upper_mark_eV": -1.9}, "Ga 4p": {"electrons_per_atom": 2.4, "centre_eV": -3.31, "lower_mark_eV": -8.3, "upper_mark_eV": -0.8}, "Ge 4s": {"electrons_per_atom": 1.5, "centre_eV": -8.44, "lower_mark_eV": -10.0, "upper_mark_eV": -4.1}, "Ge 4p": {"electrons_per_atom": 3.5, "centre_eV": -2.33, "lower_mark_eV": -5.6, "upper_mark_eV": -0.8}}, "states_at_the_fermi_level_per_eV_per_atom": 0.17, "mean_states_per_eV_per_atom_in_ranges_from_the_fermi_level": {"−1.5 to 0 eV": 0.41, "−0.3 to 0 eV": 0.19, "0 to 0.3 eV": 0.15, "0 to 1.5 eV": 0.31}, "shares_at_the_fermi_level_percent": {"Ga 4p": 28, "Ca 3d": 21, "Ge 4p": 21, "Ga 4s": 15, "Au 5d": 5, "Ge 4s": 4, "the rest": 6}, "states_at_the_fermi_level_per_eV_per_atom_of_its_element": {"Ca 3d": 0.11, "Au 5d": 0.074, "Ga 4s": 0.078, "Ga 4p": 0.14, "Ge 4s": 0.033, "Ge 4p": 0.16}}, "structure": {"cell": {"a": 7.02, "c": 4.371}, "sites": [["Ca", "3f", 0.4241, 0, 0], ["Au", "1a", 0, 0, 0], ["Ga", "3g", 0.7584, 0, 0.5], ["Ge", "2d", "1/3", "2/3", 0.5]], "relaxed_in": "r²SCAN", "starting_structure": "a calculated one from the Alexandria database"}, "ground_state": {"method": "r²SCAN", "program": "our DFT code", "energy_above_hull_meV_per_atom": 12, "magnetic_order": "none"}, "notes_on_the_results": {"notes": ["Within 1.5 eV of the Fermi level the density of states, per eV and atom and averaged over about 0.1 eV, is highest (0.67) at −1.15 eV. It stays above half of that from −2.93 to −0.63 eV, which reaches beyond those 1.5 eV. Within 1.5 eV of the Fermi level it is lowest (0.14) at +0.30 eV."]}, "run_times": {"this_property": ["Our DFT code, r²SCAN single point with density of states, 2 runs (9 atoms, 288 k-points, 1,815-point k-mesh for the density of states): 19 to 22 s each on 16 vCPUs (AMD EPYC).", "Of these, the runs added for the analysis of the shells (methods run: r²SCAN) used 5.1 vCPU-minutes.", "Of these, the runs added for the analysis of the Fermi level (methods run: r²SCAN) used 5.9 vCPU-minutes.", "A calculation may also rest on runs that weren't added for it."]}}